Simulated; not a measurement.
{"series": "the step X• + H₂ → X–H + H (X is the site's own atom), at the dangling bonds in a stack of SiO₂ on strained Si₀.₇₅Ge₀.₂₅(110)", "what_changes": "the site", "about": "These values are gathered from the members' own records, and the series may have further members that aren't given here. A pair of members is compared in the methods that have both. The methods disagree on it if two put it in opposite orders, each by more than any stated margin, and it's otherwise too close to tell if one is within that margin. Signs are counted likewise. A percentage is null where the mean size is within the margin. Agreement between methods doesn't show that they're right.", "quantities": [{"quantity": "the barrier from the start, in eV", "methods_and_checks": ["Plane-wave PAW DFT, with waves that fade out about a cutoff of 510 eV and end at 561, the one k-point (¼, ¼, ¼) and 0.01 eV of Gaussian smearing. A learned potential proposed each route, and r²SCAN and HSE06 each relaxed its ends and its elastic band, unless a member's note says otherwise. The other hybrids are single points on HSE06's path, and the other functionals on r²SCAN's. Each member has its own lowest route, so the partner atoms can differ, as well as what the series changes. A route has a start and an end. Each is this route's own local minimum, with the reactants or the products side by side, and their lowest form can lie well under it. A site alone was relaxed once from the clean stack's structure, with no search for lower forms. Against 10 measured activation energies of H₂'s reaction with dangling bonds and of the H's loss, with zero-point terms, HSE06 was 0.35 eV off on average (16% of their size). That missed our marks, but beat predicting no change between like cases. The others' mean misses were: HISS 0.36 eV (17%), r²SCAN 0.39 eV (18%). At the Si and Ge of a channel, its barriers counted from H₂ in the gas were on average 0.33 eV too low (21%), and its energies to free an H atom 0.48 eV too high (18%). Some of the measured barriers count from H₂ dissolved in the oxide, which could move that first error by 0.1 eV (6%) either way. Those are all in Si, SiGe, SiC or SiO₂, and no other material's, passivant's or step's energy was checked."], "members": [{"member": "a dangling bond on Si, backed by three O, at H127, 4.3 Å into the amorphous SiO₂ from interface 2, strained Si₀.₇₅Ge₀.₂₅(110) under SiO₂", "note": "In r²SCAN another route's start, with the reactants placed otherwise, lies 0.15 eV under this one's, so the barrier from there is that much higher. In r²SCAN another route's end, with the products placed otherwise, lies 0.07 eV under this one's, so the barrier from there is that much higher.", "HSE06": 0.22, "HISS": 0.24, "LC-ωPBE": 0.28, "r²SCAN": 0.22, "r²SCAN+rVV10": 0.23, "RPBE": 0.28}, {"member": "a dangling bond on Si, backed by three Si (a centre of the Pb family), at H121, 0.9 Å into the Si₀.₇₅Ge₀.₂₅ from interface 1, strained Si₀.₇₅Ge₀.₂₅(110) under SiO₂", "note": "In HSE06 and r²SCAN the H that is given off ends bonded to Si109, and not as a free atom. In r²SCAN another route's start, with the reactants placed otherwise, lies 0.21 eV under this one's, so the barrier from there is that much higher. In r²SCAN another route's end, with the products placed otherwise, lies 0.31 eV under this one's, so the barrier from there is that much higher.", "HSE06": 0.89, "HISS": 1.08, "LC-ωPBE": 1.18, "r²SCAN": 0.82, "r²SCAN+rVV10": 0.82, "RPBE": 0.72}, {"member": "a dangling bond on Si, backed by three Si (a centre of the Pb family), at H124, 0.7 Å into the Si₀.₇₅Ge₀.₂₅ from interface 2, strained Si₀.₇₅Ge₀.₂₅(110) under SiO₂", "note": "In HSE06 and r²SCAN the H that is given off ends bonded to Si19, and not as a free atom.", "HSE06": 0.98, "HISS": 1.09, "LC-ωPBE": 1.08, "r²SCAN": 1.01, "r²SCAN+rVV10": 1.01, "RPBE": 0.9}, {"member": "a dangling bond on Si, backed by two O and one Si, at H123, 1.4 Å into the amorphous SiO₂ from interface 1, strained Si₀.₇₅Ge₀.₂₅(110) under SiO₂", "note": "In HSE06 and r²SCAN the H that is given off ends bonded to Si113, and not as a free atom.", "HSE06": 0.86, "HISS": 0.83, "LC-ωPBE": 0.8, "r²SCAN": 0.84, "r²SCAN+rVV10": 0.85, "RPBE": 1.04}, {"member": "a dangling bond on Si, backed by two Si and one Ge, at H125, 0.8 Å into the Si₀.₇₅Ge₀.₂₅ from interface 2, strained Si₀.₇₅Ge₀.₂₅(110) under SiO₂", "note": "In HSE06 and r²SCAN the H that is given off ends bonded to Si7, and not as a free atom.", "HSE06": 0.99, "HISS": 1.17, "LC-ωPBE": 1.26, "r²SCAN": 0.96, "r²SCAN+rVV10": 0.97, "RPBE": 0.87}], "agreement": {"margin": 0.05, "all methods": {"on_each_member's_sign": {"agree": 5, "disagree": 0}, "on_each_pair's_order": {"agree": 5, "disagree": 4, "too_close_to_tell": 1}}, "HISS against HSE06": {"on_each_member's_sign": {"agree": 5, "disagree": 0}, "on_each_pair's_order": {"agree": 7, "disagree": 0, "too_close_to_tell": 3}, "mean_difference": 0.094, "mean_absolute_difference_as_percent_of_the_mean_size": 13.5, "mean_absolute_difference_in_changes_between_members_as_percent_of_their_mean_size": 36.1}, "LC-ωPBE against HSE06": {"on_each_member's_sign": {"agree": 5, "disagree": 0}, "on_each_pair's_order": {"agree": 7, "disagree": 1, "too_close_to_tell": 2}, "mean_difference": 0.132, "mean_absolute_difference_as_percent_of_the_mean_size": 19.8, "mean_absolute_difference_in_changes_between_members_as_percent_of_their_mean_size": 54.8}, "r²SCAN against HSE06": {"on_each_member's_sign": {"agree": 5, "disagree": 0}, "on_each_pair's_order": {"agree": 8, "disagree": 0, "too_close_to_tell": 2}, "mean_difference": -0.018, "mean_absolute_difference_as_percent_of_the_mean_size": 3.8, "mean_absolute_difference_in_changes_between_members_as_percent_of_their_mean_size": 13.9}, "r²SCAN+rVV10 against HSE06": {"on_each_member's_sign": {"agree": 5, "disagree": 0}, "on_each_pair's_order": {"agree": 8, "disagree": 0, "too_close_to_tell": 2}, "mean_difference": -0.012, "mean_absolute_difference_as_percent_of_the_mean_size": 3.6, "mean_absolute_difference_in_changes_between_members_as_percent_of_their_mean_size": 13.9}, "RPBE against HSE06": {"on_each_member's_sign": {"agree": 5, "disagree": 0}, "on_each_pair's_order": {"agree": 6, "disagree": 2, "too_close_to_tell": 2}, "mean_difference": -0.026, "mean_absolute_difference_as_percent_of_the_mean_size": 15.5, "mean_absolute_difference_in_changes_between_members_as_percent_of_their_mean_size": 53.0}}}, {"quantity": "the reverse barrier, in eV", "methods_and_checks": ["Plane-wave PAW DFT, with waves that fade out about a cutoff of 510 eV and end at 561, the one k-point (¼, ¼, ¼) and 0.01 eV of Gaussian smearing. A learned potential proposed each route, and r²SCAN and HSE06 each relaxed its ends and its elastic band, unless a member's note says otherwise. The other hybrids are single points on HSE06's path, and the other functionals on r²SCAN's. Each member has its own lowest route, so the partner atoms can differ, as well as what the series changes. A route has a start and an end. Each is this route's own local minimum, with the reactants or the products side by side, and their lowest form can lie well under it. A site alone was relaxed once from the clean stack's structure, with no search for lower forms. Against 10 measured activation energies of H₂'s reaction with dangling bonds and of the H's loss, with zero-point terms, HSE06 was 0.35 eV off on average (16% of their size). That missed our marks, but beat predicting no change between like cases. The others' mean misses were: HISS 0.36 eV (17%), r²SCAN 0.39 eV (18%). At the Si and Ge of a channel, its barriers counted from H₂ in the gas were on average 0.33 eV too low (21%), and its energies to free an H atom 0.48 eV too high (18%). Some of the measured barriers count from H₂ dissolved in the oxide, which could move that first error by 0.1 eV (6%) either way. Those are all in Si, SiGe, SiC or SiO₂, and no other material's, passivant's or step's energy was checked."], "members": [{"member": "a dangling bond on Si, backed by three O, at H127, 4.3 Å into the amorphous SiO₂ from interface 2, strained Si₀.₇₅Ge₀.₂₅(110) under SiO₂", "note": "In r²SCAN another route's start, with the reactants placed otherwise, lies 0.15 eV under this one's, so the barrier from there is that much higher. In r²SCAN another route's end, with the products placed otherwise, lies 0.07 eV under this one's, so the barrier from there is that much higher.", "HSE06": 0.07, "HISS": 0.15, "LC-ωPBE": 0.17, "r²SCAN": 0.05, "r²SCAN+rVV10": 0.05, "RPBE": 0.0}, {"member": "a dangling bond on Si, backed by three Si (a centre of the Pb family), at H121, 0.9 Å into the Si₀.₇₅Ge₀.₂₅ from interface 1, strained Si₀.₇₅Ge₀.₂₅(110) under SiO₂", "note": "In HSE06 and r²SCAN the H that is given off ends bonded to Si109, and not as a free atom. In r²SCAN another route's start, with the reactants placed otherwise, lies 0.21 eV under this one's, so the barrier from there is that much higher. In r²SCAN another route's end, with the products placed otherwise, lies 0.31 eV under this one's, so the barrier from there is that much higher.", "HSE06": 0.74, "HISS": 0.92, "LC-ωPBE": 1.09, "r²SCAN": 0.66, "r²SCAN+rVV10": 0.65, "RPBE": 0.54}, {"member": "a dangling bond on Si, backed by three Si (a centre of the Pb family), at H124, 0.7 Å into the Si₀.₇₅Ge₀.₂₅ from interface 2, strained Si₀.₇₅Ge₀.₂₅(110) under SiO₂", "note": "In HSE06 and r²SCAN the H that is given off ends bonded to Si19, and not as a free atom.", "HSE06": 0.58, "HISS": 0.56, "LC-ωPBE": 0.51, "r²SCAN": 0.61, "r²SCAN+rVV10": 0.6, "RPBE": 0.64}, {"member": "a dangling bond on Si, backed by two O and one Si, at H123, 1.4 Å into the amorphous SiO₂ from interface 1, strained Si₀.₇₅Ge₀.₂₅(110) under SiO₂", "note": "In HSE06 and r²SCAN the H that is given off ends bonded to Si113, and not as a free atom.", "HSE06": 0.89, "HISS": 0.81, "LC-ωPBE": 0.7, "r²SCAN": 0.85, "r²SCAN+rVV10": 0.83, "RPBE": 1.01}, {"member": "a dangling bond on Si, backed by two Si and one Ge, at H125, 0.8 Å into the Si₀.₇₅Ge₀.₂₅ from interface 2, strained Si₀.₇₅Ge₀.₂₅(110) under SiO₂", "note": "In HSE06 and r²SCAN the H that is given off ends bonded to Si7, and not as a free atom.", "HSE06": 0.35, "HISS": 0.46, "LC-ωPBE": 0.55, "r²SCAN": 0.31, "r²SCAN+rVV10": 0.31, "RPBE": 0.26}], "agreement": {"margin": 0.05, "all methods": {"on_each_member's_sign": {"agree": 4, "disagree": 0, "too_close_to_tell": 1}, "on_each_pair's_order": {"agree": 7, "disagree": 2, "too_close_to_tell": 1}}, "HISS against HSE06": {"on_each_member's_sign": {"agree": 5, "disagree": 0}, "on_each_pair's_order": {"agree": 9, "disagree": 1}, "mean_difference": 0.054, "mean_absolute_difference_as_percent_of_the_mean_size": 17.9, "mean_absolute_difference_in_changes_between_members_as_percent_of_their_mean_size": 32.0}, "LC-ωPBE against HSE06": {"on_each_member's_sign": {"agree": 5, "disagree": 0}, "on_each_pair's_order": {"agree": 8, "disagree": 1, "too_close_to_tell": 1}, "mean_difference": 0.078, "mean_absolute_difference_as_percent_of_the_mean_size": 34.6, "mean_absolute_difference_in_changes_between_members_as_percent_of_their_mean_size": 66.5}, "r²SCAN against HSE06": {"on_each_member's_sign": {"agree": 4, "disagree": 0, "too_close_to_tell": 1}, "on_each_pair's_order": {"agree": 9, "disagree": 0, "too_close_to_tell": 1}, "mean_difference": -0.03, "mean_absolute_difference_as_percent_of_the_mean_size": 8.0, "mean_absolute_difference_in_changes_between_members_as_percent_of_their_mean_size": 11.8}, "r²SCAN+rVV10 against HSE06": {"on_each_member's_sign": {"agree": 4, "disagree": 0, "too_close_to_tell": 1}, "on_each_pair's_order": {"agree": 9, "disagree": 0, "too_close_to_tell": 1}, "mean_difference": -0.038, "mean_absolute_difference_as_percent_of_the_mean_size": 8.7, "mean_absolute_difference_in_changes_between_members_as_percent_of_their_mean_size": 12.8}, "RPBE against HSE06": {"on_each_member's_sign": {"agree": 4, "disagree": 0, "too_close_to_tell": 1}, "on_each_pair's_order": {"agree": 9, "disagree": 1}, "mean_difference": -0.036, "mean_absolute_difference_as_percent_of_the_mean_size": 20.5, "mean_absolute_difference_in_changes_between_members_as_percent_of_their_mean_size": 38.9}}}, {"quantity": "the reaction energy, in eV", "methods_and_checks": ["Plane-wave PAW DFT, with waves that fade out about a cutoff of 510 eV and end at 561, the one k-point (¼, ¼, ¼) and 0.01 eV of Gaussian smearing. A learned potential proposed each route, and r²SCAN and HSE06 each relaxed its ends and its elastic band, unless a member's note says otherwise. The other hybrids are single points on HSE06's path, and the other functionals on r²SCAN's. Each member has its own lowest route, so the partner atoms can differ, as well as what the series changes. A route has a start and an end. Each is this route's own local minimum, with the reactants or the products side by side, and their lowest form can lie well under it. A site alone was relaxed once from the clean stack's structure, with no search for lower forms. Against 10 measured activation energies of H₂'s reaction with dangling bonds and of the H's loss, with zero-point terms, HSE06 was 0.35 eV off on average (16% of their size). That missed our marks, but beat predicting no change between like cases. The others' mean misses were: HISS 0.36 eV (17%), r²SCAN 0.39 eV (18%). At the Si and Ge of a channel, its barriers counted from H₂ in the gas were on average 0.33 eV too low (21%), and its energies to free an H atom 0.48 eV too high (18%). Some of the measured barriers count from H₂ dissolved in the oxide, which could move that first error by 0.1 eV (6%) either way. Those are all in Si, SiGe, SiC or SiO₂, and no other material's, passivant's or step's energy was checked."], "members": [{"member": "a dangling bond on Si, backed by three O, at H127, 4.3 Å into the amorphous SiO₂ from interface 2, strained Si₀.₇₅Ge₀.₂₅(110) under SiO₂", "note": "In r²SCAN another route's start, with the reactants placed otherwise, lies 0.15 eV under this one's, so the barrier from there is that much higher. In r²SCAN another route's end, with the products placed otherwise, lies 0.07 eV under this one's, so the barrier from there is that much higher.", "HSE06": 0.15, "HISS": 0.09, "LC-ωPBE": 0.1, "r²SCAN": 0.18, "r²SCAN+rVV10": 0.17, "RPBE": 0.28}, {"member": "a dangling bond on Si, backed by three Si (a centre of the Pb family), at H121, 0.9 Å into the Si₀.₇₅Ge₀.₂₅ from interface 1, strained Si₀.₇₅Ge₀.₂₅(110) under SiO₂", "note": "In HSE06 and r²SCAN the H that is given off ends bonded to Si109, and not as a free atom. In r²SCAN another route's start, with the reactants placed otherwise, lies 0.21 eV under this one's, so the barrier from there is that much higher. In r²SCAN another route's end, with the products placed otherwise, lies 0.31 eV under this one's, so the barrier from there is that much higher.", "HSE06": 0.15, "HISS": 0.16, "LC-ωPBE": 0.09, "r²SCAN": 0.16, "r²SCAN+rVV10": 0.17, "RPBE": 0.18}, {"member": "a dangling bond on Si, backed by three Si (a centre of the Pb family), at H124, 0.7 Å into the Si₀.₇₅Ge₀.₂₅ from interface 2, strained Si₀.₇₅Ge₀.₂₅(110) under SiO₂", "note": "In HSE06 and r²SCAN the H that is given off ends bonded to Si19, and not as a free atom.", "HSE06": 0.41, "HISS": 0.54, "LC-ωPBE": 0.58, "r²SCAN": 0.4, "r²SCAN+rVV10": 0.41, "RPBE": 0.26}, {"member": "a dangling bond on Si, backed by two O and one Si, at H123, 1.4 Å into the amorphous SiO₂ from interface 1, strained Si₀.₇₅Ge₀.₂₅(110) under SiO₂", "note": "In HSE06 and r²SCAN the H that is given off ends bonded to Si113, and not as a free atom.", "HSE06": -0.02, "HISS": 0.02, "LC-ωPBE": 0.09, "r²SCAN": -0.01, "r²SCAN+rVV10": 0.02, "RPBE": 0.03}, {"member": "a dangling bond on Si, backed by two Si and one Ge, at H125, 0.8 Å into the Si₀.₇₅Ge₀.₂₅ from interface 2, strained Si₀.₇₅Ge₀.₂₅(110) under SiO₂", "note": "In HSE06 and r²SCAN the H that is given off ends bonded to Si7, and not as a free atom.", "HSE06": 0.64, "HISS": 0.71, "LC-ωPBE": 0.71, "r²SCAN": 0.64, "r²SCAN+rVV10": 0.66, "RPBE": 0.61}], "agreement": {"margin": 0.05, "all methods": {"on_each_member's_sign": {"agree": 4, "disagree": 0, "too_close_to_tell": 1}, "on_each_pair's_order": {"agree": 6, "disagree": 1, "too_close_to_tell": 3}}, "HISS against HSE06": {"on_each_member's_sign": {"agree": 4, "disagree": 0, "too_close_to_tell": 1}, "on_each_pair's_order": {"agree": 9, "disagree": 0, "too_close_to_tell": 1}, "mean_difference": 0.038, "mean_absolute_difference_as_percent_of_the_mean_size": 22.6, "mean_absolute_difference_in_changes_between_members_as_percent_of_their_mean_size": 27.8}, "LC-ωPBE against HSE06": {"on_each_member's_sign": {"agree": 4, "disagree": 0, "too_close_to_tell": 1}, "on_each_pair's_order": {"agree": 7, "disagree": 0, "too_close_to_tell": 3}, "mean_difference": 0.048, "mean_absolute_difference_as_percent_of_the_mean_size": 33.6, "mean_absolute_difference_in_changes_between_members_as_percent_of_their_mean_size": 39.2}, "r²SCAN against HSE06": {"on_each_member's_sign": {"agree": 4, "disagree": 0, "too_close_to_tell": 1}, "on_each_pair's_order": {"agree": 9, "disagree": 0, "too_close_to_tell": 1}, "mean_difference": 0.008, "mean_absolute_difference_as_percent_of_the_mean_size": 4.4, "mean_absolute_difference_in_changes_between_members_as_percent_of_their_mean_size": 5.7}, "r²SCAN+rVV10 against HSE06": {"on_each_member's_sign": {"agree": 4, "disagree": 0, "too_close_to_tell": 1}, "on_each_pair's_order": {"agree": 9, "disagree": 0, "too_close_to_tell": 1}, "mean_difference": 0.02, "mean_absolute_difference_as_percent_of_the_mean_size": 7.3, "mean_absolute_difference_in_changes_between_members_as_percent_of_their_mean_size": 5.1}, "RPBE against HSE06": {"on_each_member's_sign": {"agree": 4, "disagree": 0, "too_close_to_tell": 1}, "on_each_pair's_order": {"agree": 8, "disagree": 0, "too_close_to_tell": 2}, "mean_difference": 0.006, "mean_absolute_difference_as_percent_of_the_mean_size": 28.5, "mean_absolute_difference_in_changes_between_members_as_percent_of_their_mean_size": 40.5}}}, {"quantity": "the top's height over the separated reactants, with the site neutral, any molecule in the gas and any carrier at the band edge of Si₀.₇₅Ge₀.₂₅, in eV", "methods_and_checks": ["Plane-wave PAW DFT, with waves that fade out about a cutoff of 510 eV and end at 561, the one k-point (¼, ¼, ¼) and 0.01 eV of Gaussian smearing. A learned potential proposed each route, and r²SCAN and HSE06 each relaxed its ends and its elastic band, unless a member's note says otherwise. The other hybrids are single points on HSE06's path, and the other functionals on r²SCAN's. Each member has its own lowest route, so the partner atoms can differ, as well as what the series changes. A route has a start and an end. Each is this route's own local minimum, with the reactants or the products side by side, and their lowest form can lie well under it. A site alone was relaxed once from the clean stack's structure, with no search for lower forms. Against 10 measured activation energies of H₂'s reaction with dangling bonds and of the H's loss, with zero-point terms, HSE06 was 0.35 eV off on average (16% of their size). That missed our marks, but beat predicting no change between like cases. The others' mean misses were: HISS 0.36 eV (17%), r²SCAN 0.39 eV (18%). At the Si and Ge of a channel, its barriers counted from H₂ in the gas were on average 0.33 eV too low (21%), and its energies to free an H atom 0.48 eV too high (18%). Some of the measured barriers count from H₂ dissolved in the oxide, which could move that first error by 0.1 eV (6%) either way. Those are all in Si, SiGe, SiC or SiO₂, and no other material's, passivant's or step's energy was checked."], "members": [{"member": "a dangling bond on Si, backed by three O, at H127, 4.3 Å into the amorphous SiO₂ from interface 2, strained Si₀.₇₅Ge₀.₂₅(110) under SiO₂", "note": "In r²SCAN another route's start, with the reactants placed otherwise, lies 0.15 eV under this one's, so the barrier from there is that much higher. In r²SCAN another route's end, with the products placed otherwise, lies 0.07 eV under this one's, so the barrier from there is that much higher.", "HSE06": 0.6, "HISS": 0.58, "LC-ωPBE": 0.65, "r²SCAN": 0.53, "r²SCAN+rVV10": 0.44, "RPBE": 0.93}, {"member": "a dangling bond on Si, backed by three Si (a centre of the Pb family), at H121, 0.9 Å into the Si₀.₇₅Ge₀.₂₅ from interface 1, strained Si₀.₇₅Ge₀.₂₅(110) under SiO₂", "note": "In HSE06 and r²SCAN the H that is given off ends bonded to Si109, and not as a free atom. In r²SCAN another route's start, with the reactants placed otherwise, lies 0.21 eV under this one's, so the barrier from there is that much higher. In r²SCAN another route's end, with the products placed otherwise, lies 0.31 eV under this one's, so the barrier from there is that much higher.", "HSE06": 1.19, "HISS": 1.35, "LC-ωPBE": 1.5, "r²SCAN": 1.06, "r²SCAN+rVV10": 0.96, "RPBE": 1.24}, {"member": "a dangling bond on Si, backed by three Si (a centre of the Pb family), at H124, 0.7 Å into the Si₀.₇₅Ge₀.₂₅ from interface 2, strained Si₀.₇₅Ge₀.₂₅(110) under SiO₂", "note": "In HSE06 and r²SCAN the H that is given off ends bonded to Si19, and not as a free atom.", "HSE06": 1.5, "HISS": 1.55, "LC-ωPBE": 1.58, "r²SCAN": 1.48, "r²SCAN+rVV10": 1.38, "RPBE": 1.76}, {"member": "a dangling bond on Si, backed by two O and one Si, at H123, 1.4 Å into the amorphous SiO₂ from interface 1, strained Si₀.₇₅Ge₀.₂₅(110) under SiO₂", "note": "In HSE06 and r²SCAN the H that is given off ends bonded to Si113, and not as a free atom.", "HSE06": 1.02, "HISS": 0.95, "LC-ωPBE": 0.96, "r²SCAN": 0.93, "r²SCAN+rVV10": 0.84, "RPBE": 1.42}, {"member": "a dangling bond on Si, backed by two Si and one Ge, at H125, 0.8 Å into the Si₀.₇₅Ge₀.₂₅ from interface 2, strained Si₀.₇₅Ge₀.₂₅(110) under SiO₂", "note": "In HSE06 and r²SCAN the H that is given off ends bonded to Si7, and not as a free atom.", "HSE06": 1.22, "HISS": 1.37, "LC-ωPBE": 1.49, "r²SCAN": 1.11, "r²SCAN+rVV10": 1.02, "RPBE": 1.34}], "agreement": {"margin": 0.05, "all methods": {"on_each_member's_sign": {"agree": 5, "disagree": 0}, "on_each_pair's_order": {"agree": 7, "disagree": 2, "too_close_to_tell": 1}}, "HISS against HSE06": {"on_each_member's_sign": {"agree": 5, "disagree": 0}, "on_each_pair's_order": {"agree": 9, "disagree": 0, "too_close_to_tell": 1}, "mean_difference": 0.054, "mean_absolute_difference_as_percent_of_the_mean_size": 8.1, "mean_absolute_difference_in_changes_between_members_as_percent_of_their_mean_size": 31.5}, "LC-ωPBE against HSE06": {"on_each_member's_sign": {"agree": 5, "disagree": 0}, "on_each_pair's_order": {"agree": 9, "disagree": 0, "too_close_to_tell": 1}, "mean_difference": 0.13, "mean_absolute_difference_as_percent_of_the_mean_size": 13.9, "mean_absolute_difference_in_changes_between_members_as_percent_of_their_mean_size": 48.0}, "r²SCAN against HSE06": {"on_each_member's_sign": {"agree": 5, "disagree": 0}, "on_each_pair's_order": {"agree": 9, "disagree": 0, "too_close_to_tell": 1}, "mean_difference": -0.084, "mean_absolute_difference_as_percent_of_the_mean_size": 7.6, "mean_absolute_difference_in_changes_between_members_as_percent_of_their_mean_size": 13.0}, "r²SCAN+rVV10 against HSE06": {"on_each_member's_sign": {"agree": 5, "disagree": 0}, "on_each_pair's_order": {"agree": 9, "disagree": 0, "too_close_to_tell": 1}, "mean_difference": -0.178, "mean_absolute_difference_as_percent_of_the_mean_size": 16.1, "mean_absolute_difference_in_changes_between_members_as_percent_of_their_mean_size": 13.0}, "RPBE against HSE06": {"on_each_member's_sign": {"agree": 5, "disagree": 0}, "on_each_pair's_order": {"agree": 7, "disagree": 2, "too_close_to_tell": 1}, "mean_difference": 0.232, "mean_absolute_difference_as_percent_of_the_mean_size": 21.0, "mean_absolute_difference_in_changes_between_members_as_percent_of_their_mean_size": 45.5}}}, {"quantity": "the reaction energy between the separated reactants and products, in eV", "methods_and_checks": ["Plane-wave PAW DFT, with waves that fade out about a cutoff of 510 eV and end at 561, the one k-point (¼, ¼, ¼) and 0.01 eV of Gaussian smearing. A learned potential proposed each route, and r²SCAN and HSE06 each relaxed its ends and its elastic band, unless a member's note says otherwise. The other hybrids are single points on HSE06's path, and the other functionals on r²SCAN's. Each member has its own lowest route, so the partner atoms can differ, as well as what the series changes. A route has a start and an end. Each is this route's own local minimum, with the reactants or the products side by side, and their lowest form can lie well under it. A site alone was relaxed once from the clean stack's structure, with no search for lower forms. Against 10 measured activation energies of H₂'s reaction with dangling bonds and of the H's loss, with zero-point terms, HSE06 was 0.35 eV off on average (16% of their size). That missed our marks, but beat predicting no change between like cases. The others' mean misses were: HISS 0.36 eV (17%), r²SCAN 0.39 eV (18%). At the Si and Ge of a channel, its barriers counted from H₂ in the gas were on average 0.33 eV too low (21%), and its energies to free an H atom 0.48 eV too high (18%). Some of the measured barriers count from H₂ dissolved in the oxide, which could move that first error by 0.1 eV (6%) either way. Those are all in Si, SiGe, SiC or SiO₂, and no other material's, passivant's or step's energy was checked."], "members": [{"member": "a dangling bond on Si, backed by three O, at H127, 4.3 Å into the amorphous SiO₂ from interface 2, strained Si₀.₇₅Ge₀.₂₅(110) under SiO₂", "note": "In r²SCAN another route's start, with the reactants placed otherwise, lies 0.15 eV under this one's, so the barrier from there is that much higher. In r²SCAN another route's end, with the products placed otherwise, lies 0.07 eV under this one's, so the barrier from there is that much higher.", "HSE06": 0.28, "HISS": 0.2, "LC-ωPBE": 0.24, "r²SCAN": 0.42, "r²SCAN+rVV10": 0.4, "RPBE": 0.53}, {"member": "a dangling bond on Si, backed by three Si (a centre of the Pb family), at H121, 0.9 Å into the Si₀.₇₅Ge₀.₂₅ from interface 1, strained Si₀.₇₅Ge₀.₂₅(110) under SiO₂", "note": "In HSE06 and r²SCAN the H that is given off ends bonded to Si109, and not as a free atom. In r²SCAN another route's start, with the reactants placed otherwise, lies 0.21 eV under this one's, so the barrier from there is that much higher. In r²SCAN another route's end, with the products placed otherwise, lies 0.31 eV under this one's, so the barrier from there is that much higher.", "HSE06": 1.1, "HISS": 1.03, "LC-ωPBE": 0.96, "r²SCAN": 1.23, "r²SCAN+rVV10": 1.2, "RPBE": 1.31}, {"member": "a dangling bond on Si, backed by three Si (a centre of the Pb family), at H124, 0.7 Å into the Si₀.₇₅Ge₀.₂₅ from interface 2, strained Si₀.₇₅Ge₀.₂₅(110) under SiO₂", "note": "In HSE06 and r²SCAN the H that is given off ends bonded to Si19, and not as a free atom.", "HSE06": 1.18, "HISS": 1.1, "LC-ωPBE": 1.03, "r²SCAN": 1.3, "r²SCAN+rVV10": 1.27, "RPBE": 1.44}, {"member": "a dangling bond on Si, backed by two O and one Si, at H123, 1.4 Å into the amorphous SiO₂ from interface 1, strained Si₀.₇₅Ge₀.₂₅(110) under SiO₂", "note": "In HSE06 and r²SCAN the H that is given off ends bonded to Si113, and not as a free atom.", "HSE06": 0.73, "HISS": 0.64, "LC-ωPBE": 0.62, "r²SCAN": 0.85, "r²SCAN+rVV10": 0.83, "RPBE": 1.0}, {"member": "a dangling bond on Si, backed by two Si and one Ge, at H125, 0.8 Å into the Si₀.₇₅Ge₀.₂₅ from interface 2, strained Si₀.₇₅Ge₀.₂₅(110) under SiO₂", "note": "In HSE06 and r²SCAN the H that is given off ends bonded to Si7, and not as a free atom.", "HSE06": 1.22, "HISS": 1.14, "LC-ωPBE": 1.06, "r²SCAN": 1.33, "r²SCAN+rVV10": 1.3, "RPBE": 1.47}], "agreement": {"margin": 0.05, "all methods": {"on_each_member's_sign": {"agree": 5, "disagree": 0}, "on_each_pair's_order": {"agree": 9, "disagree": 0, "too_close_to_tell": 1}}, "HISS against HSE06": {"on_each_member's_sign": {"agree": 5, "disagree": 0}, "on_each_pair's_order": {"agree": 9, "disagree": 0, "too_close_to_tell": 1}, "mean_difference": -0.08, "mean_absolute_difference_as_percent_of_the_mean_size": 8.9, "mean_absolute_difference_in_changes_between_members_as_percent_of_their_mean_size": 1.7}, "LC-ωPBE against HSE06": {"on_each_member's_sign": {"agree": 5, "disagree": 0}, "on_each_pair's_order": {"agree": 9, "disagree": 0, "too_close_to_tell": 1}, "mean_difference": -0.12, "mean_absolute_difference_as_percent_of_the_mean_size": 13.3, "mean_absolute_difference_in_changes_between_members_as_percent_of_their_mean_size": 12.0}, "r²SCAN against HSE06": {"on_each_member's_sign": {"agree": 5, "disagree": 0}, "on_each_pair's_order": {"agree": 9, "disagree": 0, "too_close_to_tell": 1}, "mean_difference": 0.124, "mean_absolute_difference_as_percent_of_the_mean_size": 13.7, "mean_absolute_difference_in_changes_between_members_as_percent_of_their_mean_size": 3.0}, "r²SCAN+rVV10 against HSE06": {"on_each_member's_sign": {"agree": 5, "disagree": 0}, "on_each_pair's_order": {"agree": 9, "disagree": 0, "too_close_to_tell": 1}, "mean_difference": 0.098, "mean_absolute_difference_as_percent_of_the_mean_size": 10.9, "mean_absolute_difference_in_changes_between_members_as_percent_of_their_mean_size": 3.9}, "RPBE against HSE06": {"on_each_member's_sign": {"agree": 5, "disagree": 0}, "on_each_pair's_order": {"agree": 9, "disagree": 0, "too_close_to_tell": 1}, "mean_difference": 0.248, "mean_absolute_difference_as_percent_of_the_mean_size": 27.5, "mean_absolute_difference_in_changes_between_members_as_percent_of_their_mean_size": 5.6}}}]}